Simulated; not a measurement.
{"series": "Binding of L, with a charge of −1, to give Te(IV) with 5 × L, at a net charge of −1", "what_changes": "the ligand L", "about": "These values are gathered from the members' own records, and the series may have further members that aren't given here. A pair of members is compared in the methods that have both. The methods disagree on it if two put it in opposite orders, each by more than any stated margin, and it's otherwise too close to tell if one is within that margin. Signs are counted likewise. A percentage is null where the mean size is within the margin. Agreement between methods doesn't show that they're right.", "quantities": [{"quantity": "log₁₀ K of binding, with 12 outer waters", "methods_and_checks": ["Single points in def2-TZVPD and SMD water, with any CCSD(T) in a local approximation (DLPNO) and near its basis limit, on B3LYP-D4's structures and vibrations of the lowest forms that a learned potential proposed, at 25 °C. Any CCSD(T) has ωB97M-V's outer waters. All methods share their arrangements, which scatter by about 6 kJ/mol a solute, so small differences between members may be chance. Against 553 binding constants that were measured, or follow from measured constants, ωB97M-V's values with 12 outer waters were 2.5 powers of ten off on average (50% of their mean size), with a mean error of +1.8. The other methods' average misses were: PBE0-D3(BJ) 3.3, r²SCAN-D4 2.9, CCSD(T) 2.5 (on 131). Between like-charged cases that differ only in the ion or the ligand, the 2741 changes were off by 67% of their measured mean size, and 92% of the 1754 of a power of ten or more had the right sign. Within one oxidation state, the 2708 changes were off by 67% of their measured mean size, and 92% of the 1736 of a power of ten or more had the right sign. The check of ωB97M-V, whose marks were 2 powers of ten, 50% and 85%, was missed."], "members": [{"member": "chloride, as Cl⁻", "note": "[TeCl₄(H₂O)₂] + Cl⁻ ⇌ [TeCl₅]⁻ + 2 H₂O.", "ωB97M-V": 2.0, "PBE0-D3(BJ)": 0.1, "r²SCAN-D4": -1.3, "CCSD(T)": 4.0}, {"member": "fluoride, as F⁻", "note": "[TeF₄(H₂O)] + F⁻ ⇌ [TeF₅(H₂O)]⁻.", "ωB97M-V": 1.9, "PBE0-D3(BJ)": -0.8, "r²SCAN-D4": 0.4}], "agreement": {"margin": 0.5, "all methods": {"on_each_member's_sign": {"agree": 0, "disagree": 2}, "on_each_pair's_order": {"agree": 0, "disagree": 1}}, "PBE0-D3(BJ) against ωB97M-V": {"on_each_member's_sign": {"agree": 0, "disagree": 1, "too_close_to_tell": 1}, "on_each_pair's_order": {"agree": 0, "disagree": 0, "too_close_to_tell": 1}, "mean_difference": -2.3, "mean_absolute_difference_as_percent_of_the_mean_size": 117.9, "mean_absolute_difference_in_changes_between_members_as_percent_of_their_mean_size": null}, "r²SCAN-D4 against ωB97M-V": {"on_each_member's_sign": {"agree": 0, "disagree": 1, "too_close_to_tell": 1}, "on_each_pair's_order": {"agree": 0, "disagree": 0, "too_close_to_tell": 1}, "mean_difference": -2.4, "mean_absolute_difference_as_percent_of_the_mean_size": 123.1, "mean_absolute_difference_in_changes_between_members_as_percent_of_their_mean_size": null}}}, {"quantity": "log₁₀ K of binding, with no outer waters", "methods_and_checks": ["Single points in def2-TZVPD and SMD water, with any CCSD(T) in a local approximation (DLPNO) and near its basis limit, on B3LYP-D4's structures and vibrations of the lowest forms that a learned potential proposed, at 25 °C. Each species' form was chosen by ωB97M-V, allowing for outer waters, and so needn't be its lowest without them, or in another method. Against 553 binding constants that were measured, or follow from measured constants, ωB97M-V's values with no outer waters were 9.3 powers of ten off on average (185% of their mean size), with a mean error of +9.3. The other methods' average misses were: PBE0-D3(BJ) 10.0, r²SCAN-D4 10.1, LC-ωPBE-D3(BJ) 10.4, CCSD(T) 9.1 (on 188). Between like-charged cases that differ only in the ion or the ligand, the 2741 changes were off by 121% of their measured mean size, and 93% of the 1754 of a power of ten or more had the right sign. Within one oxidation state, the 2708 changes were off by 120% of their measured mean size, and 93% of the 1736 of a power of ten or more had the right sign. The check of ωB97M-V, whose marks were 2 powers of ten, 50% and 85%, was missed."], "members": [{"member": "chloride, as Cl⁻", "note": "[TeCl₄(H₂O)₂] + Cl⁻ ⇌ [TeCl₅]⁻ + 2 H₂O.", "ωB97M-V": 11.6, "PBE0-D3(BJ)": 12.4, "r²SCAN-D4": 11.8, "LC-ωPBE-D3(BJ)": 12.3, "CCSD(T)": 13.5}, {"member": "fluoride, as F⁻", "note": "[TeF₄(H₂O)] + F⁻ ⇌ [TeF₅]⁻ + H₂O.", "ωB97M-V": 20.5, "PBE0-D3(BJ)": 20.5, "r²SCAN-D4": 21.5, "LC-ωPBE-D3(BJ)": 20.2, "CCSD(T)": 21.5}], "agreement": {"margin": 0.5, "all methods": {"on_each_member's_sign": {"agree": 2, "disagree": 0}, "on_each_pair's_order": {"agree": 1, "disagree": 0}}, "PBE0-D3(BJ) against ωB97M-V": {"on_each_member's_sign": {"agree": 2, "disagree": 0}, "on_each_pair's_order": {"agree": 1, "disagree": 0}, "mean_difference": 0.4, "mean_absolute_difference_as_percent_of_the_mean_size": 2.5, "mean_absolute_difference_in_changes_between_members_as_percent_of_their_mean_size": 9.0}, "r²SCAN-D4 against ωB97M-V": {"on_each_member's_sign": {"agree": 2, "disagree": 0}, "on_each_pair's_order": {"agree": 1, "disagree": 0}, "mean_difference": 0.6, "mean_absolute_difference_as_percent_of_the_mean_size": 3.7, "mean_absolute_difference_in_changes_between_members_as_percent_of_their_mean_size": 9.0}, "LC-ωPBE-D3(BJ) against ωB97M-V": {"on_each_member's_sign": {"agree": 2, "disagree": 0}, "on_each_pair's_order": {"agree": 1, "disagree": 0}, "mean_difference": 0.2, "mean_absolute_difference_as_percent_of_the_mean_size": 3.1, "mean_absolute_difference_in_changes_between_members_as_percent_of_their_mean_size": 11.2}, "CCSD(T) against ωB97M-V": {"on_each_member's_sign": {"agree": 2, "disagree": 0}, "on_each_pair's_order": {"agree": 1, "disagree": 0}, "mean_difference": 1.45, "mean_absolute_difference_as_percent_of_the_mean_size": 9.0, "mean_absolute_difference_in_changes_between_members_as_percent_of_their_mean_size": 10.1}}}, {"quantity": "the product's shortest bond from the centre to that ligand, in Å", "methods_and_checks": ["B3LYP-D4 in C-PCM water, with no outer waters. Each species' form was chosen by ωB97M-V, allowing for outer waters, and so needn't be its lowest without them, or in another method."], "members": [{"member": "chloride, as Cl⁻", "note": "In [TeCl₅]⁻.", "B3LYP-D4": 2.388}, {"member": "fluoride, as F⁻", "note": "In [TeF₅]⁻.", "B3LYP-D4": 1.943}]}]}